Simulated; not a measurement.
{"formula": "ScPtGaSi", "space_group": "Amm2", "property": "optical response and colour of a metal", "method": {"name": "r²SCAN", "program": "dft", "known_error": "In our tests on 21 metals, its reflectance near 633 nm missed the measured one by 4 percentage points in the median, but by 19 to 28 in copper, TiN and AuAl₂, and in an earlier test by 38 in VN."}, "notes": ["The spectrum is that of independent particles, without local fields or spin–orbit coupling. The free electrons' damping isn't calculated, but taken as 0.1 eV. The transitions between bands are smeared by 0.1 eV, and their lifetimes, which would smooth peaks and dips, are left out.", "A reflectance is a flat surface's at normal incidence, and the colour is that of its mirror reflection in daylight. They and ε are means over polarisations. The film is free-standing and has that mean ε, and the sunlight is AM1.5G. The sphere is far smaller than the wavelength, and a value for a range is a mean over photon energy.", "The lowest plasmon is taken as the first energy at which ε₁ rises through zero with an ε₂ under 2, or under 5 if that zero is sharp. The strongest peak of energy loss can lie far higher. Over 8 eV ε₁ often grazes zero, so the plasmon can be many eV wide, and another zero could have counted. Its energy hasn't been tested against measurement."], "structure": {"cell": {"a": 6.362, "b": 4.18, "c": 9.717}, "sites": [["Sc", "2a", 0, 0, 0], ["Sc", "2b", 0.5, 0, 0.1596], ["Pt", "2a", 0, 0, 0.2819], ["Pt", "2b", 0.5, 0, 0.8668], ["Ga", "4c", 0.2973, 0, 0.4605], ["Si", "4c", 0.1987, 0, 0.7092]], "relaxed_in": "r²SCAN", "starting_structure": "a calculated one from the Open Quantum Materials Database"}, "values": {"unscreened_plasma_energy_of_free_electrons_eV": 3.59, "least_unscreened_plasma_energy_over_polarisations_eV": 3.28, "polarisation_of_plasmon_and_onset": "along c", "lowest_plasmon_eV": 17.15, "interband_onset_eV": null, "reflectance_percent": {"450 nm": 52, "550 nm": 53, "633 nm": 55, "650 nm": 55}, "permittivity_at_633_nm": {"ε1": 4.5, "ε2": 26}, "interband_ε2": {"0.5 eV": 34, "0.75 eV": 24, "1 eV": 24, "1.25 eV": 25, "1.5 eV": 26, "2 eV": 25, "3 eV": 16, "5 eV": 10}, "colour_CIELAB": {"L*": 78, "a*": 1, "b*": 2, "C*": 2}, "sunlight_absorbed_by_an_opaque_piece_percent": 46, "daylight_through_a_10_nm_film_percent": 20, "width_of_hyperbolic_range_eV": 0.0, "absorption_of_a_small_sphere_in_water_um2_per_um3": {"400 to 700 nm": 12, "700 to 1350 nm": 4.2}, "mean_interband_ε2_from_800_to_2500_nm": 26}, "ground_state": {"method": "r²SCAN", "program": "dft", "energy_above_hull_meV_per_atom": 62, "magnetic_order": "none"}, "notes_on_the_results": {"notes": ["The free electrons' plasma energy is 3.59 eV (3.3 along a, 3.6 along b and 3.8 along c). The plasmon is given for light polarised along c, where the crystal conducts best. That polarisation's ε₁ first rises through zero at 0.78 eV, but with an ε₂ of 19 that is too damped to count as a plasmon. The lowest zero that is sharp, or has little loss, is the plasmon at 17.15 eV.", "Up to 8 eV, the mean ε₂ of the transitions between bands has local peaks of 34 at 0.5 eV and 27 at 1.7 eV. For light polarised along c, the ε₂ of the transitions between bands is already over 1 at 0.3 eV, the lowest energy that is looked at, so no onset is given. A clear window, in which it stays under 1 just above the plasmon, is looked for only where the plasmon lies under 5 eV.", "At 633 nm, by axis, ε is 3.1 + 28i along a, 7.2 + 19i along b and 3.2 + 31i along c. Depending on the polarisation, it reflects 57% along a, 49% along b and 59% along c, a contrast of 10 points.", "The absorption of a small sphere of it in water has no strong, clear peak between 0.5 and 5 eV, but rises to 48 μm² per μm³ by 5 eV. The sphere's plasmon needs ε₁ near −3.5 and a small ε₂.", "From 2.09 eV to 5.16 eV, ε₁ is negative for one polarisation and positive for another, and that is the widest of several such stretches. But to count as hyperbolic it has to be larger in size than ε₂ in both, and no such range is 0.05 eV wide. Within that stretch it comes nearest at 4.13 eV, where ε is −2.7 + 12i along a, 3.4 + 15i along b and −0.10 + 8.6i along c."]}, "run_times": {"this_property": ["r²SCAN single point with independent-particle optics (8 atoms, 540 k-points, 270-point k-mesh for the optics, 107 bands, k·p interpolation between the k-points): 2.7 min on 4 vCPUs (Intel Xeon)."]}}